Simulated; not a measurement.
{"what": "Modifying a surface, as before an etch: added HF, on β-Si₃N₄(0001) with 6.0 NH₂ and 6.0 NH per nm²", "coverage": "2 HF molecules in the cell, which is 1.3 per nm², or 2/3 for each (1×1) cell of the unreconstructed face", "series": "The coverage changes, through 1, 2, 4, 6 and 8 in the cell.", "method": "Plane-wave PAW DFT in our DFT code, with a smooth cutoff centred on 570 eV, a Γ-centred 2×2 mesh, a dipole correction, and Gaussian smearing of 0.02 eV, extrapolated to zero. Slabs and gases were relaxed in r²SCAN+rVV10. RPBE, rev-vdW-DF2 and HSE06 are single points on the r²SCAN+rVV10 structures and lattice, and of those only rev-vdW-DF2 has dispersion. The cell keeps the untreated lattice, so a modified layer can be strained. Energies have no zero-point, thermal or spin–orbit terms, and none is a barrier. Each slab's energy had a search for lower electronic states, spin-polarised ones included (a lighter one in HSE06). Each gas is the lowest of a few shapes, in each functional's own lowest spin, which needn't be the measured ground state.", "starting_surface": "H₄₅N₆₉Si₄₅, over 149.9 Å². The slab was cut from the bulk crystal, with five atomic planes. Its lowest layers are held at the bulk's places, and their cut bonds are capped with H. Its top was annealed with the learned potential PET-MAD-S 1.6, and r²SCAN+rVV10 then chose among several forms. The crystal's own narrow channels run straight through the slab, to its held back.", "search": "Basin hopping with short anneals, on the learned potentials PET-MAD-XS and PET-MAD-S (1.6), which have no spin, tried 3,743 structures, with the added atoms on the surface, in its bonds and beneath it. The lowest structures at a lower coverage (repeated at other sites), at a neighbouring coverage (after a further search) and with other added elements were also tried here, first on a learned potential. The structure shown was missed by this coverage's own search, and found by a further search from a neighbouring coverage's lowest. The surface's own atoms could move, but none was added or lost. A structure didn't count if a molecule had come off (but for a hydride that hydrogen bonds hold), if two like added atoms had bonded, if one lay among the held atoms, or if it stood over 6 Å above the starting top. DFT calculated 26 of them and relaxed 22, with PET-MAD-S choosing the optimiser's steps. The lowest in this cell needn't be the real surface's form, nor one that it can reach.", "known_errors": "This surface's values haven't been checked against measurements. On elemental metals, r²SCAN+rVV10 overbound 14 measured adatoms by a mean 12% of their bonds (0.41 eV), and RPBE erred by 5%. Against nine measured enthalpies of reactions among main-group gases, the bare electronic energies were off by a mean 2% (0.16 eV) in r²SCAN+rVV10, 8% in RPBE, 5% in rev-vdW-DF2 and 2% in HSE06. Against four of tungsten's fluorides, which also lack spin–orbit coupling, r²SCAN+rVV10 overbound by a mean 7% (0.9 eV). Removal energies haven't been checked against measurements, and aren't etch rates. They can jump by several eV between coverages, with how well the hole heals. Of about 1,600 whose remaining atoms another calculation also reached, a fifth were over 10% lower with the rest in its lowest known form. RPBE's removal energies can be far below the others'. In one test each on Si, TiN and HfO₂, relaxing the slabs in RPBE at its own volume raised them by 1, 5 and 19% (up to 0.65 eV), which closed under a fifth of that difference. A second search, twice as hard and from another seed, ended over 0.05 eV a cell above or below the first in 3 of 78 plain overlayers, and in 33 of 76 rebuilt layers. Those 33 differed by a median 3% of the mean reaction energy (0.04 eV), and four by over 10%. On the same structures and one k-point, VASP differed from our DFT code by a mean 0.7% in both 173 reaction energies (0.01 eV) and 100 removal energies (0.03 eV).", "lowest_structure_in_r²SCAN+rVV10": "The added atoms lie on the surface, and break none of its back bonds. Still whole: 0 of the 2 HF. Formed, and still on the surface: 2 NH₃.", "reaction_energies_eV (negative is downhill)": [{"reaction": "HF(g) → HF(surface, split or whole)", "mean_from_the_starting_surface": {"r²SCAN+rVV10": -1.46, "RPBE": -1.22, "rev-vdW-DF2": -1.33, "HSE06": -1.29}, "methods_on_its_sign": "they agree", "mean_from_1_to_2_in_the_cell": {"r²SCAN+rVV10": -1.49, "RPBE": -1.29, "rev-vdW-DF2": -1.37, "HSE06": -1.36}}], "taking_off_an_atom": {"about": "The energy to take one atom of the surface into the gas, alone or with ligands from within 5 Å. PET-MAD-S ranked up to 12 unlike atoms that have enough within that reach, mostly with only their own and the nearest others, and DFT relaxed what the easiest of those left behind. That had no further search, so each value is an upper bound on its reaction's energy in this cell. A lone atom was taken from a modified site. Bonds and moves are net changes, since a like atom can drop into the hole. Only these products were tried.", "from_this_surface": [{"leaves_as": "NH₃(g)", "its_unpaired_electrons_in_r²SCAN+rVV10": 0, "energy_eV": {"r²SCAN+rVV10": 0.45, "RPBE": 0.06, "rev-vdW-DF2": 0.41, "HSE06": 0.25}, "methods_on_the_sign": "they agree", "its_ligands": "It had 3 of its 3 ligands already.", "atoms_tried": 12, "largest_move_of_the_rest_Å": 0.36}]}, "the_modified_layer": {"about": "All in r²SCAN+rVV10, as means over each group. For the surface's own atoms, two numbers are the values before and after the modification. Bonds are judged by distance. A back bond joins two of the starting surface's atoms, other than H and terminal groups, and counts as broken once it's 25% longer or another atom has gone into it. ICOHP (more negative for a stronger covalent bond, and not a bond energy) and the bond order ICOBI come from our DFT code's own, still provisional projection, and compare only between bonds of the same elements. Bader's charges are left out where their basins are in doubt. Löwdin's depend on the projection, and show only trends.", "added_atoms": [{"atoms": "2 F, bonded to 1 Si", "height_over_those_Å": 1.3, "Bader_charge_e": -0.89, "Löwdin_charge_e": -0.5, "F–Si": {"length_Å": 1.613, "ICOHP_eV": -8.44, "ICOBI": 0.61}}, {"atoms": "2 H, bonded to 1 N", "height_over_those_Å": 0.63, "Bader_charge_e": 0.37, "Löwdin_charge_e": 0.32, "H–N": {"length_Å": 1.015, "ICOHP_eV": -8.93, "ICOBI": 0.89}}], "lowest_and_highest_added_atom_over_the_starting_top_Å": [-1.02, 2.23], "mean_distance_to_the_nearest_like_added_atom_Å": {"H": 2.76, "F": 7.58}, "the_surface's_atoms": [{"atoms": "2 lifted N, bonded to 1 H of the added atoms", "rise_Å": 1.9, "Bader_charge_e": [-1.57, -1.11], "change_of_Löwdin_charge_e": 0.09}, {"atoms": "2 Si, bonded to 1 F of the added atoms", "rise_Å": -0.06, "Bader_charge_e": [3.22, 3.26], "change_of_Löwdin_charge_e": 0.13, "back_bonds_an_atom": {"before": 3.0, "kept": 3.0}, "kept_back_bonds": {"to": "N", "length_Å": [1.723, 1.707], "ICOHP_eV": [-8.21, -8.52], "ICOBI": [0.793, 0.821]}}], "broken_back_bonds_in_the_cell": 0, "held_by_hydrogen_bonds_alone": {"NH₃": 2}}, "levels_eV": {"about": "The edges are the highest filled and lowest empty levels on the mesh, from the vacuum over the top face. The whole slab's are often states of its untreated back, so the upper half's take only levels with a third or more of their weight above about the starting slab's middle, and can jump by 1 eV or more as a level crosses that share. They are a thin slab's, which may be surface states, and aren't the bulk's ionisation energy or electron affinity.", "edges": {"r²SCAN+rVV10": {"before": {"whole_slab": [-4.25, -0.52], "upper_half": [-4.41, -0.52]}, "after": {"whole_slab": [-4.44, -0.55], "upper_half": [-4.56, -0.55]}}, "HSE06": {"before": {"whole_slab": [-4.84, -0.63], "upper_half": [-5.01, -0.63]}, "after": {"whole_slab": [-5.05, -0.67], "upper_half": [-5.18, -0.67]}}}, "rise_of_the_vacuum_level_over_the_held_atoms'_potential": {"r²SCAN+rVV10": 0.2, "RPBE": 0.2, "rev-vdW-DF2": 0.19, "HSE06": 0.22}}, "other_structures": {"others_that_r²SCAN+rVV10_relaxed_to_within_0.01_to_0.2_eV_a_cell": 5, "some_with_other_sites_or_bonds (which needn't be the next lowest)": [{"r²SCAN+rVV10_energy_above_this_one_eV_a_cell": 0.66, "added_atoms": "1 F bonded to 1 H; 1 F bonded to 1 Si; 1 H bonded to 1 F; 1 H bonded to 1 N. Broken bonds of the surface's own: 0."}, {"r²SCAN+rVV10_energy_above_this_one_eV_a_cell": 0.69, "added_atoms": "2 H bonded to 1 N; 1 F bonded to 1 Si; 1 F held by hydrogen bonds alone. Broken bonds of the surface's own: 0."}, {"r²SCAN+rVV10_energy_above_this_one_eV_a_cell": 0.96, "added_atoms": "2 F bonded to 1 Si; 2 H bonded to 1 N. Broken bonds of the surface's own: 2."}]}, "structure": {"about": "Relaxed in r²SCAN+rVV10, in Cartesian Å, and without its 81 deepest atoms.", "cell": [[13.158, 0.0, 0.0], [-6.579, 11.395, 0.0], [0.0, 0.0, 29.0]], "added": ["H 8.94 7.24 13.51", "H -4.45 9.77 12.42", "F 2.01 1.43 10.27", "F 8.60 5.22 10.26"], "others": ["H -3.38 10.89 12.92", "N 8.70 7.40 12.54", "H 8.36 6.52 12.17", "N -3.89 10.56 12.12", "H -3.59 7.58 12.04", "H -4.52 11.30 11.84", "H 3.87 4.62 11.29", "H 2.06 9.53 11.28", "H 10.44 0.84 11.28", "H 7.22 8.50 11.26", "H 7.25 1.02 11.26", "H 0.65 4.78 11.26", "H -2.68 9.29 10.93", "H -0.43 5.90 10.66", "H 6.08 9.59 10.66", "H 6.21 2.16 10.65", "H 11.90 1.27 10.62", "H 5.30 5.14 10.59", "H 1.78 8.04 10.58", "H -1.17 8.74 10.54", "N -2.16 8.51 10.53", "N 6.73 1.32 10.44", "N 10.92 1.12 10.44", "N 6.73 8.85 10.44", "N 0.15 5.10 10.44", "N 4.33 4.92 10.44", "N 2.10 8.99 10.43", "H -3.99 10.62 9.80", "H 9.35 2.86 9.72", "H 4.35 1.83 9.70", "H -2.24 5.64 9.70", "H -0.51 10.66 9.64", "H 4.19 9.43 9.64", "H -0.50 3.07 9.64", "H 2.92 6.50 9.63", "H 6.11 6.91 9.62", "N 8.77 0.01 9.18", "N 2.19 3.81 9.17", "N -4.39 7.61 9.15", "Si -2.68 7.83 9.04", "Si 7.71 8.98 9.03", "Si 10.48 0.24 9.03", "Si 3.90 4.03 9.03", "Si 7.72 1.37 9.02", "Si 1.14 5.18 9.02", "Si 1.54 9.81 9.02", "Si 1.54 2.25 8.96", "Si 8.12 6.04 8.96", "N 6.43 6.20 8.96", "N -0.15 2.40 8.95", "N 2.17 6.54 8.94", "N -4.46 10.36 8.94", "N -0.15 10.02 8.94", "N 4.57 10.06 8.94", "N 4.56 2.46 8.93", "N 8.72 2.75 8.93", "N -2.02 6.26 8.93", "N 4.39 7.59 7.66", "N -2.19 3.80 7.66", "N -2.19 11.39 7.65", "Si 5.42 6.20 7.56", "Si -3.91 11.20 7.56", "N 4.41 4.80 7.56", "Si -1.17 2.40 7.56", "Si -1.17 10.00 7.56", "Si 5.08 9.19 7.56", "Si 2.67 7.41 7.56", "N -2.18 8.60 7.56", "N 10.99 1.00 7.56", "N 1.96 8.98 7.56", "Si 9.25 3.60 7.56", "N 0.22 5.22 7.56", "Si -1.51 5.39 7.56", "Si 5.08 1.58 7.56", "N 6.79 1.41 7.55", "N 6.79 9.00 7.55", "N 1.97 1.39 7.54", "N 8.55 5.19 7.54"]}, "run_times": ["r²SCAN+rVV10 relaxation of the starting surface in our DFT code, with other functionals' single points (159 atoms): 418 s on 16 vCPUs (AMD EPYC).", "r²SCAN+rVV10 relaxations of a gas in our DFT code, with other functionals' single points, 2 runs (2 to 4 atoms): 56 to 1,851 s each on 8 vCPUs (AMD EPYC).", "relaxations with the treatment undone, on the learned potential PET-MAD-S (1.6): 173 s on 16 vCPUs (AMD EPYC 9755).", "HSE06 single points in our DFT code, from r²SCAN+rVV10's states, 2 runs (159 to 163 atoms): 39 to 65 s each on one H100.", "basin hopping on the learned potentials PET-MAD-XS and PET-MAD-S (1.6), 7 runs (163 atoms): 2,475 to 5,140 s each on 16 vCPUs (AMD EPYC, Intel Xeon).", "r²SCAN+rVV10 relaxations of a coverage's candidates in our DFT code, with other functionals' single points, 6 runs (163 atoms): 504 to 2,224 s each on 16 vCPUs (AMD EPYC, AMD EPYC 9755).", "relaxations with a learned potential, and not DFT, 5 runs (163 atoms): 2 to 5 s each on one shared H100.", "r²SCAN+rVV10 relaxations of the surfaces that products leave behind, in our DFT code, with other functionals' single points (159 atoms): 1,612 s on 16 vCPUs (AMD EPYC 9755)."]}